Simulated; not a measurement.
{"formula": "Sr2InGeS5", "space_group": "Cmc2_1", "property": "relaxed structure and formation energy", "method": {"name": "r²SCAN", "program": "dft", "known_error": "On compounds other than oxides and halides in our tests, it missed measured formation enthalpies by 0.06 eV per atom and volumes by 1.6% on average. Its competing phases and elements may have used one too. Put on one zero, their energies agreed within 0.13 meV per atom in nine of ten, but about one magnetic run in fifty ended in another state."}, "notes": ["A learned potential took the relaxation's first steps, and DFT finished it. No distortion of lower symmetry was looked for, except any that an order of spins or orbitals brings, so the crystal may be unstable against one.", "The hull is built from a list of measured and predicted phases of these elements, in the same method. Most of those were relaxed by a learned potential and then loosely by DFT, which in a few left the potential's cell as it was.", "The states at the Fermi level are averaged over about 0.1 eV.", "A label such as Sr1 counts that element's sites, in the structure's order.", "Our list of phases has no other structure of this formula, so none was compared."], "structure": {"cell": {"a": 4.169, "b": 17.236, "c": 11.89}, "sites": [["Sr", "4a", 0, 0.1169, 0], ["Sr", "4a", 0, 0.1247, 0.3639], ["In", "4a", 0, 0.2116, 0.6546], ["Ge", "4a", 0, 0.4388, 0.2413], ["S", "4a", 0, 0.0475, 0.6585], ["S", "4a", 0, 0.2935, 0.0153], ["S", "4a", 0, 0.3132, 0.3098], ["S", "4a", 0, 0.3553, 0.6787], ["S", "4a", 0, 0.4994, 0.4083]], "relaxed_in": "r²SCAN", "before_relaxation": {"source": "a calculated one from the Alexandria database", "space_group": "Cmc2_1", "cell": {"a": 4.152, "b": 17.641, "c": 11.92}, "sites": [["Sr", "4a", 0, 0.1173, 0], ["Sr", "4a", 0, 0.1225, 0.365], ["In", "4a", 0, 0.2144, 0.6523], ["Ge", "4a", 0, 0.4388, 0.2374], ["S", "4a", 0, 0.0456, 0.6502], ["S", "4a", 0, 0.2912, 0.0102], ["S", "4a", 0, 0.3154, 0.3062], ["S", "4a", 0, 0.3562, 0.6794], ["S", "4a", 0, 0.4978, 0.4058]]}}, "values": {"formation_energy_eV_per_atom": -1.395, "energy_above_hull_meV_per_atom": 63, "cohesive_energy_eV_per_atom": 4.13, "band_gap_eV": 0.0, "states_at_fermi_level_per_eV_per_atom": 0.06, "unenhanced_sommerfeld_coefficient_mJ_per_K2_per_mol_of_atoms": 0.14, "density_g_per_cm3": 4.07, "volume_Å3_per_atom": 23.73, "magnetic_order": "none", "dimensions_of_bonding": 3, "is_polar": true, "nearest_neighbours_Å": {"Ge–S": 2.24, "In–S": 2.49, "Sr–S": 3.02}, "neighbours": {"Sr1": "8 S at 3.02 to 3.40 Å", "Sr2": "9 S (7 at 3.05 to 3.31 and 2 at 3.75 to 3.84 Å) and 1 In at 3.77 Å", "In": "6 S at 2.49 to 2.83 Å [InS₆ octahedron, uneven bonds, angles 80 to 103°]", "Ge": "4 S (1 at 2.24, 1 at 2.31 and 2 at 2.32 Å) [GeS₄, with angles of 97, 104, 109 and 128°]", "S1": "2 Ge at 2.32 Å (128° apart), 1 In at 2.83 Å and 3 Sr (1 at 3.40, 1 at 3.75 and 1 at 3.84 Å)", "S2": "2 In at 2.66 Å (103° apart) and 3 Sr (1 at 3.05 and 2 at 3.09 Å)", "S3": "1 Ge at 2.31 Å, 2 In at 2.82 Å and 3 Sr (2 at 3.30 and 1 at 3.31 Å)", "S4": "1 In at 2.49 Å and 4 Sr (2 at 3.02 and 2 at 3.05 Å)", "S5": "1 Ge at 2.24 Å and 4 Sr (2 at 3.05 and 2 at 3.09 Å)"}, "shortest_distances_of_other_pairs_Å": {"In–Ge": 3.48, "Sr–Ge": 3.84}, "lowest_mixture_of_other_formulas": [{"formula": "Sr2GeS4", "space_group": "Ama2", "share_of_atoms": 0.583, "formation_energy_eV_per_atom": -1.637, "structure_is_by_analogy": true}, {"formula": "SrIn2S4", "space_group": "Fddd", "share_of_atoms": 0.389, "formation_energy_eV_per_atom": -1.293, "structure_is_from": "the Materials Project"}, {"formula": "Ge", "share_of_atoms": 0.028}], "energy_above_that_mixture_meV_per_atom": 63}, "notes_on_the_results": {"notes": ["Through its 8 S, Sr1 shares faces with 4 Sr, edges with 2 Sr, 3 In and 2 Ge, and corners with 4 Sr, 3 In and 2 Ge. Through its 9 S, Sr2 shares faces with 4 Sr and 1 In, edges with 2 Sr, 2 In and 2 Ge, and corners with 6 Sr, 3 In and 3 Ge. Through its 6 S, In shares a face with 1 Sr, edges with 5 Sr, 2 In and 2 Ge, and corners with 6 Sr. Through its 4 S, Ge shares edges with 4 Sr and 2 In, and corners with 5 Sr and 2 Ge (Ge–S–Ge 128°).", "The formation energy is relative to fcc Sr (ferromagnetic in r²SCAN, unlike the real metal; the moments lower that metal by about 8 meV per Sr atom), tetragonal In, diamond Ge and orthorhombic S₈.", "No moments survive from a start with parallel spins."]}, "run_times": {"relaxation_and_ground_state": ["The learned potential PET-MAD, first guess at the structure, which DFT may not use (18 atoms): 9 s on 4 vCPUs (AMD EPYC).", "r²SCAN single point, 2 runs (18 atoms): 25 s (80 k-points, light settings) and 39 s (24 k-points, spin-polarised) on 4 vCPUs (AMD EPYC).", "r²SCAN single point, 2 runs (18 atoms): 16 s (80 k-points, spin-polarised, light settings) and 23 s (240 k-points) on 16 vCPUs (AMD EPYC).", "r²SCAN relaxation (18 atoms, 120 k-points, 6 steps): 27 s on 16 vCPUs (AMD EPYC).", "r²SCAN single point with band energies (18 atoms, 120 k-points, bands at 122 k-points): 39 s on 16 vCPUs (AMD EPYC).", "Together these used 33 vCPU-minutes."]}}